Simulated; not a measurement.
{"formula": "Zr2Co2Ir2ZnAl", "space_group": "P-4m2", "property": "relaxed structure and formation energy", "method": {"name": "r²SCAN", "program": "dft", "known_error": "On magnetic metals in our tests, it missed measured formation enthalpies by 0.08 eV per atom and volumes by 2% on average. Its competing phases and elements may have used any of our builds. Put on one zero, their energies agreed within 0.13 meV per atom in nine of ten, but about one magnetic run in fifty ended in another state."}, "notes": ["A learned potential took the relaxation's first steps, and DFT finished it. No distortion of lower symmetry was looked for, except any that an order of spins or orbitals brings, so the crystal may be unstable against one.", "The values with spin–orbit coupling rest on a further run, with no atom moved and the spins started along c. All the others leave it out.", "The hull is built from a list of measured and predicted phases of these elements, in the same method. Most of those were relaxed by a learned potential and then loosely by DFT, which in a few left the potential's cell as it was.", "In our tests the cohesive energies of 22 transition metals missed by 0.4 eV per atom on average, and a compound carries its elements' errors in proportion.", "The states at the Fermi level are averaged over about 0.1 eV.", "A label such as Zr1 counts that element's sites, in the structure's order.", "Our list of phases has no other structure of this formula, so none was compared.", "r²SCAN puts the magnetic metals Cr, Fe and Co too low in energy beside many of their compounds, so one that has been made can seem unstable, most of all where that element is among its competing phases. In our tests, the formation energies of CoSb, Co₂P, Zr₂Co, HfCo₂, FeGe, FeSi and Cr₃Si lay about 0.1 to 0.2 eV per atom above measured ones, but those of Pt's alloys with Cr or Fe (CrPt₃, FePt, FePt₃ and Fe₃Pt) lay about as far below.", "r²SCAN can give a metal moments that are too large, or that the real one lacks, and can choose the wrong order."], "structure": {"cell": {"a": 4.392, "c": 6.231}, "sites": [["Zr", "1a", 0, 0, 0], ["Zr", "1c", 0.5, 0.5, 0.5], ["Co", "2g", 0, 0.5, 0.2513], ["Ir", "2g", 0, 0.5, 0.744], ["Zn", "1b", 0.5, 0.5, 0], ["Al", "1d", 0, 0, 0.5]], "relaxed_in": "r²SCAN", "before_relaxation": {"source": "a calculated one from the Open Quantum Materials Database", "space_group": "P-4m2", "cell": {"a": 4.418, "c": 6.224}, "sites": [["Zr", "1a", 0, 0, 0], ["Zr", "1c", 0.5, 0.5, 0.5], ["Co", "2g", 0, 0.5, 0.2524], ["Ir", "2g", 0, 0.5, 0.7441], ["Zn", "1b", 0.5, 0.5, 0], ["Al", "1d", 0, 0, 0.5]]}}, "values": {"formation_energy_eV_per_atom": -0.658, "energy_above_hull_meV_per_atom": 53, "cohesive_energy_eV_per_atom": 5.68, "band_gap_eV": 0.0, "states_at_fermi_level_per_eV_per_atom": 0.29, "unenhanced_sommerfeld_coefficient_mJ_per_K2_per_mol_of_atoms": 0.69, "density_g_per_cm3": 10.74, "volume_Å3_per_atom": 15.02, "magnetic_order": "antiferromagnetic", "kind_of_order_is_decided_in_this_method": true, "net_moment_μB_per_formula_unit": 0.0, "formation_energy_with_spin_orbit_eV_per_atom": -0.65, "band_gap_with_spin_orbit_eV": 0.0, "states_at_fermi_level_with_spin_orbit_per_eV_per_atom": 0.3, "dimensions_of_bonding": 3, "is_polar": false, "nearest_neighbours_Å": {"Ir–Al": 2.67, "Zr–Ir": 2.67, "Zr–Co": 2.69, "Co–Zn": 2.7}, "neighbours": {"Zr1": "4 Co at 2.70 Å, 4 Ir at 2.71 Å, 4 Zn at 3.11 Å and 2 Al at 3.12 Å", "Zr2": "4 Ir at 2.67 Å, 4 Co at 2.69 Å, 4 Al at 3.11 Å and 2 Zn at 3.12 Å", "Co": "4 Zr (2 at 2.69 and 2 at 2.70 Å), 2 Al at 2.69 Å, 2 Zn at 2.70 Å and 6 Ir (1 at 3.07, 4 at 3.11 and 1 at 3.16 Å)", "Ir": "4 Zr (2 at 2.67 and 2 at 2.71 Å), 2 Al at 2.67 Å, 2 Zn at 2.71 Å and 6 Co (1 at 3.07, 4 at 3.11 and 1 at 3.16 Å)", "Zn": "4 Co at 2.70 Å, 4 Ir at 2.71 Å and 6 Zr (4 at 3.11 and 2 at 3.12 Å)", "Al": "4 Ir at 2.67 Å, 4 Co at 2.69 Å and 6 Zr (4 at 3.11 and 2 at 3.12 Å)"}, "lowest_mixture_of_other_formulas": [{"formula": "ZrCoIrAl", "space_group": "F-43m", "share_of_atoms": 0.5, "formation_energy_eV_per_atom": -0.814, "structure_is_from": "Alexandria"}, {"formula": "ZrIrZn", "space_group": "Cmcm", "share_of_atoms": 0.375, "formation_energy_eV_per_atom": -0.81, "structure_is_from": "Alexandria"}, {"formula": "Co", "share_of_atoms": 0.125}], "energy_above_that_mixture_meV_per_atom": 53}, "notes_on_the_results": {"notes": ["The formation energy is relative to ω-Zr (lower in r²SCAN than its usual form), ferromagnetic fcc Co (lower in r²SCAN than its usual form), fcc Ir, hcp Zn and fcc Al.", "Its electrons could fill whole bands, but these overlap the next by at least 1.64 eV."]}, "run_times": {"relaxation_and_ground_state": ["The learned potential PET-OMat, first guess at the structure, which DFT may not use (8 atoms): 11 s on 4 vCPUs (AMD EPYC).", "r²SCAN single point, 10 runs: from 12 s (8 atoms, 392 k-points, light settings) to 49 s (16 atoms, 196 k-points, spin-polarised, light settings) on 4 vCPUs, summing to 4.8 min.", "r²SCAN single point, 7 runs (spin-polarised): from 18 s (16 atoms, 200 k-points, light settings) to 97 s (32 atoms, 128 k-points, light settings) on 16 vCPUs, summing to 5.3 min.", "r²SCAN relaxation, 3 runs (spin-polarised): from 17 s (8 atoms, 288 k-points, 5 steps) to 86 s (32 atoms, 72 k-points, 6 steps) on 16 vCPUs, summing to 2.8 min.", "r²SCAN single point with band energies (16 atoms, 360 k-points, bands at 184 k-points, spin-polarised): 67 s on 16 vCPUs (AMD EPYC).", "r²SCAN single point with density of states (16 atoms, 5×5×5 k-mesh, 10×10×10 k-mesh for the density of states, spin-polarised): 58 s on 16 vCPUs (AMD EPYC).", "r²SCAN+SOC single point with density of states (16 atoms, 5×5×5 k-mesh, 10×10×10 k-mesh for the density of states): 2.1 min on 16 vCPUs (Intel Xeon).", "Together these used 3.6 vCPU-hours."]}}